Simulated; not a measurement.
{"title": "Surface group's replacement, on hydroxylated hexagonal La₂O₃(0001), with 10.0 OH per nm²: EtSH replaces a surface OH with SEt, releasing H₂O", "sort": "surface group's replacement", "process": "Steps of this sort occur in a surface's treatment before or during atomic layer deposition. These molecules and this surface are one of many combinations that were calculated for comparison, and need not be a working process.", "equation": "OH* + EtSH → SEt* + H₂O", "notation": "A star marks what is bound to the surface.", "surface": "hydroxylated hexagonal La₂O₃(0001), with 10.0 OH per nm²", "molecules": ["EtSH, ethanethiol", "H₂O, water"], "series": [{"series": "on several surfaces: EtSH replaces a surface OH with SEt, releasing H₂O", "what_changes": "the surface", "here": "hydroxylated hexagonal La₂O₃(0001), with 10.0 OH per nm²"}, {"series": "on hydroxylated hexagonal La₂O₃(0001), with 10.0 OH per nm²: HY replaces a surface OH with Y, releasing H₂O", "what_changes": "the molecule HY", "here": "EtSH"}], "method": {"slab": "The slab was cut from the bulk crystal, with 2 layers of five planes, of which the lowest is held. Water was split on it, at places that were sought with the learned potential PET-MAD and ranked in r²SCAN+rVV10. Its top layer is an oxyhydroxide, with one OH in twelve buried. Its back is bare and relaxed. The cell has r²SCAN+rVV10's own lattice constants. The ending has many forms. This is the lowest that a search found in this cell, and an adsorbate may bring about a lower one. For this record DFT relaxed all but the 45 held atoms of the slab's 108 (La₃₆H₁₂O₆₀), in a periodic cell of 11.79 by 11.79 Å at 120° (1.20 nm²) that is 30 Å high.", "dft": "Plane-wave PAW DFT in our DFT code, with a cutoff of 540 eV (around which the plane waves fade out), the Γ point alone, Gaussian smearing of 0.01 eV and a dipole correction. Each gas is one molecule in a box, at the same cutoff. Structures were converged on r²SCAN+rVV10's own forces, to 0.03 eV/Å unless a doubt says otherwise, by our optimiser, in which a learned potential only chooses the next point. Each energy is then a single point with a search for lower electronic states, magnetic ones included. The values in HSE06-D3(BJ), rev-vdW-DF2, RPBE and ωB97M-V are such single points on r²SCAN+rVV10's structures, and not those methods' own minima or saddles. RPBE has no dispersion term, so can put a state that dispersion binds, as it does a large adsorbed molecule, far too high.", "search": "Paths were searched with the potential PET-MAD (PET-MAD-S 1.6, learned from r²SCAN without spin), with D3(BJ) added. From 4 choices of reacting atoms it relaxed 214 poses with the bonds half made, tried to climb from 32 of them to saddles, and drove the bonds from 20 other starts, and found 39 paths, repeats included. The choices were of these sorts: in place of an OH bonded to two La, with the molecule's hydrogen going straight to the OH; in place of an OH bonded to two La, with the molecule's proton passed on by an OH bonded to three La. A second learned potential made 170 further searches for saddles and relaxed 200 poses of the adsorbed gas. The path that is given began as the second potential's proposal. 6 of the lowest paths were then tried in DFT. The record gives one that runs downhill from the gas if there is one, and otherwise the lowest, preferring those without side reactions. Each saddle has a negative curvature in DFT, and was followed down on both sides. A lower path, or another reaction altogether, may exist. Any barrier between the gas and the path's start wasn't searched for in DFT.", "zero_point_terms": "They are harmonic, from the vibrations of 16 atoms at and around the reacting bonds, with all the others held. Each is for r²SCAN+rVV10's own states, and needn't suit a method whose value is between others.", "warnings": "The optimiser's points go through the program's interface for dynamics, which can warn of a trajectory's energy whenever the search jumps to an unrelated structure. A real change of electronic state at a given structure shows against its single point, and is then listed as a doubt."}, "known_errors": ["This sort of step hasn't been checked against measurements. Where 17 of our saddles' energies from the gas were set against experiments, mostly for small molecules on silicon and metals, r²SCAN+rVV10 was off by 0.38 eV on average (70% of their mean size), and too low in 16. On the same structures the error was 0.30 eV (55%) in rev-vdW-DF2, 0.28 eV (51%) in RPBE.", "In 97 random steps of this kind, searched with one potential, a second search with twice the tries found a path more than 0.1 eV lower, or one with no barrier, in 16, where barriers averaged 0.9 eV. Three slower ones hadn't ended, and neither search can find a mechanism that wasn't among its routes.", "On our structures, mostly of non-metals, VASP's single points repeated 133 of r²SCAN+rVV10's barriers to 0.008 eV on average (1% of their mean size), and 159 reaction energies to 0.012 eV (1%). A finer k-mesh moved such values by under 0.01 eV on average (under 1%), and by 0.17 eV at most.", "Energies are electronic ones, extrapolated to no smearing, with no zero-point, thermal or entropy terms and no spin–orbit coupling. They hold for this slab and coverage, and the slab's size wasn't varied for this case."], "doubts": ["Some of these results are doubtful; see the notes after them."], "reacting_bonds": {"site_and_mechanism": "in place of an OH bonded to two La, with the molecule's proton passed on by an OH bonded to three La", "bonds_to_form": ["La78–S111", "H117–O93", "H96–O101"], "bonds_to_break": ["S111–H117", "O93–H96"], "bonds_free_to_break_or_stay": ["La78–O101", "La80–O101"]}, "outcome": "Two saddles were found on the path. The path's largest rise is from intermediate 1 to the products apart.", "values": [{"quantity": "barrier, for a later part of the step", "definition": "The energy of saddle 2 less that of intermediate 1. It's the path's largest rise from a minimum to a later saddle. In RPBE and ωB97M-V, another of the path's saddles or minima gives a larger value, which is the one given.", "eV": {"r²SCAN+rVV10": 0.07, "HSE06-D3(BJ)": 0.07, "rev-vdW-DF2": 0.08, "RPBE": 0.08, "ωB97M-V": 0.09}, "agreement": "The slab's 4 methods with dispersion span 0.02 eV.", "zero_point_term_to_add_eV": {"r²SCAN+rVV10": -0.01}}, {"quantity": "saddle's energy from the gas, for a later part of the step", "definition": "The energy of saddle 2 less that of the reactants apart. It's negative where the saddle lies below the gas's level. In ωB97M-V, another of the path's saddles or minima gives a larger value, which is the one given.", "eV": {"r²SCAN+rVV10": -0.83, "HSE06-D3(BJ)": -1.01, "rev-vdW-DF2": -0.67, "RPBE": 0.18, "ωB97M-V": -0.68}, "agreement": "The slab's 4 methods with dispersion agree on the sign, and span 0.34 eV, or 41% of r²SCAN+rVV10's value. RPBE, without dispersion, has the opposite sign to r²SCAN+rVV10.", "zero_point_term_to_add_eV": {"r²SCAN+rVV10": 0.1}}, {"quantity": "reverse barrier, for a part of the step", "definition": "The energy of saddle 1 less that of intermediate 1. It's the largest such rise on the way back from the path's end. In RPBE, another of the path's saddles or minima gives a larger value, which is the one given.", "eV": {"r²SCAN+rVV10": 0.06, "HSE06-D3(BJ)": 0.07, "rev-vdW-DF2": 0.05, "RPBE": 0.06, "ωB97M-V": 0.11}, "agreement": "The slab's 4 methods with dispersion span 0.06 eV.", "zero_point_term_to_add_eV": {"r²SCAN+rVV10": -0.08}}, {"quantity": "largest rise", "definition": "Each method's own largest rise from one state to a later one, between the reactants and the products, among the states that it calculated. In r²SCAN+rVV10 it's from intermediate 1 to the products apart.", "eV": {"r²SCAN+rVV10": 0.68, "HSE06-D3(BJ)": 0.6, "rev-vdW-DF2": 0.6, "RPBE": 0.25, "ωB97M-V": 0.54}, "agreement": "The slab's 4 methods with dispersion span 0.14 eV, or 21% of r²SCAN+rVV10's value.", "zero_point_term_to_add_eV": {"r²SCAN+rVV10": -0.09}}, {"quantity": "adsorption energy", "definition": "The energy of the adsorbed complex less that of the reactants apart. It's negative where the gas binds, before it reacts. Places near the reacting sites were searched, and DFT also began from the lowest pose of a separate search over the whole face.", "eV": {"r²SCAN+rVV10": -0.63, "HSE06-D3(BJ)": -0.7, "rev-vdW-DF2": -0.52, "RPBE": 0.25, "ωB97M-V": -0.58}, "agreement": "The slab's 4 methods with dispersion agree on the sign, and span 0.18 eV, or 29% of r²SCAN+rVV10's value. RPBE, without dispersion, has the opposite sign to r²SCAN+rVV10.", "zero_point_term_to_add_eV": {"r²SCAN+rVV10": 0.04}}, {"quantity": "reaction energy", "definition": "The energy of the products apart less that of the reactants apart. It's negative where the step releases energy. The surface after was relaxed from this path's end, and may not be in its lowest form.", "eV": {"r²SCAN+rVV10": -0.22, "HSE06-D3(BJ)": -0.48, "rev-vdW-DF2": -0.15, "RPBE": 0.23, "ωB97M-V": -0.25}, "agreement": "The slab's 4 methods with dispersion agree on the sign, and span 0.33 eV, or 150% of r²SCAN+rVV10's value. RPBE, without dispersion, has the opposite sign to r²SCAN+rVV10.", "zero_point_term_to_add_eV": {"r²SCAN+rVV10": 0.02}}, {"quantity": "reaction energy before anything leaves", "definition": "The energy of the path's end less that of the reactants apart.", "eV": {"r²SCAN+rVV10": -0.85, "HSE06-D3(BJ)": -1.06, "rev-vdW-DF2": -0.71, "RPBE": 0.12, "ωB97M-V": -0.76}, "agreement": "The slab's 4 methods with dispersion agree on the sign, and span 0.35 eV, or 41% of r²SCAN+rVV10's value. RPBE, without dispersion, has the opposite sign to r²SCAN+rVV10.", "zero_point_term_to_add_eV": {"r²SCAN+rVV10": 0.1}}, {"quantity": "desorption energy of what leaves", "definition": "The energy of the products apart less that of the path's end. It includes the surface's relaxation afterwards, and no barrier to it was searched for.", "eV": {"r²SCAN+rVV10": 0.63, "HSE06-D3(BJ)": 0.58, "rev-vdW-DF2": 0.56, "RPBE": 0.11, "ωB97M-V": 0.51}, "agreement": "The slab's 4 methods with dispersion agree on the sign, and span 0.12 eV, or 19% of r²SCAN+rVV10's value. RPBE, without dispersion, has the same sign as r²SCAN+rVV10.", "zero_point_term_to_add_eV": {"r²SCAN+rVV10": -0.08}}], "notes": ["A separate search over sites and conformers found no product of this equation alone that lies more than 0.05 eV below this path's.", "No rate is given, since the barrier or the vibrations that were calculated don't support one."], "states": {"about": "All of these are r²SCAN+rVV10's, unless a key names another method. An atom's number is its place in the cell, and a bonded neighbour is any atom within about 1.3 times the sum of the covalent radii, which at a saddle can be a mere contact. Energies count from the surface before the step, with any arriving gas far away. An imaginary wavenumber is from DFT's curvature along a direction that the optimiser's model gave, so its size is a lower limit. Stiff vibrations are the harmonic ones above 1300 cm⁻¹, of the atoms around the reacting bonds alone. A slab's gap and edges are those of the whole thin slab at its k-points, surface states and underside included, so they aren't the material's own. Where a molecule has no bound empty level, its LUMO is a state of its box. The dipole is the whole cell's, and is positive where its positive end is on top.", "in_order": [{"state": "the surface before the step", "is": "a minimum", "lengths_Å": {"H96–O101": 2.12, "O93–H96": 0.97, "La78–O101": 2.5, "La80–O101": 2.48}, "stiff_vibrations_per_cm": [3706, 3827], "bonded_neighbours_Å": {"La78": "8 O at 2.44 to 2.71", "La80": "8 O at 2.33 to 2.79", "O93": "H96 0.97, La74 2.48, La78 2.57", "H96": "O93 0.97", "O101": "H104 0.96, La80 2.48, La78 2.50"}, "bader_charges_e": {"La78": 2.17, "La80": 2.15, "O93": -1.32, "H96": 0.56, "O101": -1.28}, "gap_eV": {"r²SCAN+rVV10": 3.76, "HSE06-D3(BJ)": 4.39}, "band_edges_from_the_vacuum_eV": {"r²SCAN+rVV10": {"highest_filled": -4.61, "lowest_empty": -0.85}, "HSE06-D3(BJ)": {"highest_filled": -5.22, "lowest_empty": -0.83}}, "dipole_e_Å": 0.69}, {"state": "the arriving gas", "is": "a molecule of C₂H₆S", "lengths_Å": {"S111–H117": 1.34}, "bonded_neighbours_Å": {"S111": "H117 1.34, C110 1.82", "H117": "S111 1.34"}, "bader_charges_e": {"S111": 0.0, "H117": -0.06}, "homo_lumo_gap_eV": {"r²SCAN+rVV10": 5.41, "HSE06-D3(BJ)": 5.79}}, {"state": "the adsorbed complex", "is": "a minimum off the path, the lowest that was found with the gas whole, which may lie at another site", "energy_eV": -0.63, "lengths_Å": {"S111–H117": 1.37, "S111–La79": 3.58, "H117–La73": 2.95}, "bonded_neighbours_Å": {"La73": "O83 2.34, O67 2.34, O85 2.44, O92 2.46, O90 2.53, O102 2.63, O71 2.81", "La79": "O83 2.33, O64 2.41, O70 2.42, O100 2.48, O87 2.53, O91 2.60, H106 2.67", "S111": "H117 1.37, C110 1.83", "H117": "S111 1.37"}, "bader_charges_e": {"La73": 2.13, "La79": 2.14, "S111": -0.16, "H117": 0.08, "sum over the atoms from the gas": -0.03}, "gap_eV": {"r²SCAN+rVV10": 3.91, "HSE06-D3(BJ)": 4.52}, "dipole_e_Å": 0.7}, {"state": "the path's start", "is": "a minimum", "energy_eV": -0.88, "lengths_Å": {"La78–S111": 3.77, "H117–O93": 0.97, "H96–O101": 1.56, "S111–H117": 2.42, "O93–H96": 1.02, "La78–O101": 2.6, "La80–O101": 2.45}, "bonded_neighbours_Å": {"La78": "8 O at 2.42 to 2.88", "La80": "8 O at 2.33 to 2.89", "O93": "H117 0.97, H96 1.02, La74 2.62, La78 2.88", "H96": "O93 1.02", "O101": "H104 0.97, La80 2.45, La78 2.60", "S111": "C110 1.83", "H117": "O93 0.97"}, "bader_charges_e": {"La78": 2.15, "La80": 2.17, "O93": -1.29, "H96": 0.63, "O101": -1.31, "S111": -0.66, "H117": 0.6, "sum over the atoms from the gas": -0.14}, "gap_eV": {"r²SCAN+rVV10": 3.39, "HSE06-D3(BJ)": 3.92}, "dipole_e_Å": 0.14}, {"state": "saddle 1", "is": "a saddle", "energy_eV": -0.84, "lengths_Å": {"La78–S111": 3.78, "H117–O93": 0.97, "H96–O101": 1.22, "S111–H117": 2.56, "O93–H96": 1.2, "La78–O101": 2.73, "La80–O101": 2.52}, "angles_deg": {"H117–S111–La78": 56, "O101–La78–S111": 55, "S111–H117–O93": 124, "H96–O93–H117": 104, "O93–H96–O101": 164, "La78–O101–H96": 72, "La80–O101–H96": 112}, "imaginary_wavenumber_per_cm": 368, "bonded_neighbours_Å": {"La78": "8 O at 2.42 to 2.74, H96 2.62", "La80": "8 O at 2.32 to 2.86", "O93": "H117 0.97, H96 1.20, La74 2.53, La78 2.74", "H96": "O93 1.20, O101 1.22, La78 2.62", "O101": "H104 0.97, H96 1.22, La80 2.52, La78 2.73", "S111": "C110 1.82", "H117": "O93 0.97"}, "bader_charges_e": {"La78": 2.15, "La80": 2.17, "O93": -1.29, "H96": 0.62, "O101": -1.3, "S111": -0.66, "H117": 0.58}, "gap_eV": {"r²SCAN+rVV10": 3.35, "HSE06-D3(BJ)": 3.89}, "dipole_e_Å": 0.11}, {"state": "intermediate 1", "is": "a minimum", "energy_eV": -0.9, "lengths_Å": {"La78–S111": 3.76, "H117–O93": 0.96, "H96–O101": 1.02, "S111–H117": 2.64, "O93–H96": 1.56, "La78–O101": 2.88, "La80–O101": 2.61}, "bonded_neighbours_Å": {"La78": "8 O at 2.42 to 2.88", "La80": "8 O at 2.30 to 2.82", "O93": "H117 0.96, La74 2.46, La78 2.60", "H96": "O101 1.02", "O101": "H104 0.98, H96 1.02, La80 2.61, La78 2.88", "S111": "C110 1.83", "H117": "O93 0.96"}, "bader_charges_e": {"La78": 2.15, "La80": 2.17, "O93": -1.31, "H96": 0.63, "O101": -1.3, "S111": -0.65, "H117": 0.56}, "gap_eV": {"r²SCAN+rVV10": 3.43, "HSE06-D3(BJ)": 3.97}, "dipole_e_Å": 0.11}, {"state": "saddle 2", "is": "a saddle", "energy_eV": -0.83, "lengths_Å": {"La78–S111": 3.65, "H117–O93": 0.96, "H96–O101": 0.98, "S111–H117": 2.45, "O93–H96": 2.3, "La78–O101": 2.85, "La80–O101": 2.63}, "angles_deg": {"H117–S111–La78": 54, "O101–La78–S111": 54, "S111–H117–O93": 136, "H96–O93–H117": 85, "O93–H96–O101": 119, "La78–O101–H96": 91, "La80–O101–H96": 94}, "imaginary_wavenumber_per_cm": 61, "bonded_neighbours_Å": {"La78": "8 O at 2.42 to 2.85", "La80": "8 O at 2.29 to 2.81", "O93": "H117 0.96, La74 2.43, La78 2.55", "H96": "O101 0.98", "O101": "H96 0.98, H104 1.00, La80 2.63, La78 2.85", "S111": "C110 1.83", "H117": "O93 0.96"}, "bader_charges_e": {"La78": 2.15, "La80": 2.16, "O93": -1.32, "H96": 0.61, "O101": -1.27, "S111": -0.66, "H117": 0.56}, "gap_eV": {"r²SCAN+rVV10": 3.62, "HSE06-D3(BJ)": 4.16}, "dipole_e_Å": 0.22}, {"state": "the path's end", "is": "a minimum", "energy_eV": -0.85, "lengths_Å": {"La78–S111": 3.47, "H117–O93": 0.97, "H96–O101": 1.01, "S111–H117": 2.38, "O93–H96": 2.77, "La78–O101": 2.85, "La80–O101": 2.58}, "bonded_neighbours_Å": {"La78": "8 O at 2.43 to 2.85, H108 2.68, S111 3.47", "La80": "O85 2.30, O84 2.37, O71 2.52, O69 2.58, O101 2.58, O89 2.58, O92 2.69", "O93": "H117 0.97, La74 2.45, La78 2.53, La81 2.86", "H96": "O101 1.01", "O101": "H104 0.99, H96 1.01, La80 2.58, La78 2.85", "S111": "C110 1.83, La78 3.47", "H117": "O93 0.97"}, "bader_charges_e": {"La78": 2.15, "La80": 2.14, "O93": -1.32, "H96": 0.63, "O101": -1.31, "S111": -0.67, "H117": 0.56}, "gap_eV": {"r²SCAN+rVV10": 3.66, "HSE06-D3(BJ)": 4.19}, "dipole_e_Å": 0.22}, {"state": "the surface after the step", "is": "a minimum", "lengths_Å": {"La78–S111": 3.18, "H117–O93": 0.97, "S111–H117": 2.4}, "bonded_neighbours_Å": {"La78": "O84 2.41, O87 2.45, O90 2.47, O66 2.50, O93 2.58, O72 2.64, O69 2.70, S111 3.18", "La80": "O85 2.30, O84 2.34, O89 2.63, O71 2.67, O92 2.67, O88 2.76, O69 2.80, S111 3.08", "O93": "H117 0.97, La74 2.48, La78 2.58, La81 2.94", "S111": "C110 1.83, La80 3.08, La78 3.18", "H117": "O93 0.97"}, "bader_charges_e": {"La78": 2.13, "La80": 2.11, "O93": -1.33, "S111": -0.67, "H117": 0.56}, "gap_eV": {"r²SCAN+rVV10": 3.88, "HSE06-D3(BJ)": 4.41}, "band_edges_from_the_vacuum_eV": {"r²SCAN+rVV10": {"highest_filled": -4.79, "lowest_empty": -0.91}, "HSE06-D3(BJ)": {"highest_filled": -5.31, "lowest_empty": -0.89}}, "dipole_e_Å": 0.55, "other_bonds_since_the_reactants": "La80–S111 formed"}, {"state": "the leaving gas", "is": "a molecule of H₂O", "lengths_Å": {"H96–O101": 0.96}, "stiff_vibrations_per_cm": [1642, 3810, 3912], "bonded_neighbours_Å": {"H96": "O101 0.96", "O101": "H104 0.96, H96 0.96"}, "bader_charges_e": {"H96": 0.57, "O101": -1.14}, "homo_lumo_gap_eV": {"r²SCAN+rVV10": 7.22, "HSE06-D3(BJ)": 7.97}}]}, "structures": {"about": "Positions in Å of the reacting groups and the atoms that hold them, with the vacuum along +z. The slab is periodic in its plane, so two bonded atoms may be printed a cell apart. The minima and saddles are r²SCAN+rVV10's.", "the path's start": "La74 2.05 7.99 15.90; La78 -0.03 11.04 15.66; La80 -2.08 8.01 15.92; La81 3.88 11.58 15.76; O93 1.19 9.56 17.81; H96 0.17 9.48 17.85; O101 -1.32 9.74 17.49; H104 -1.54 10.34 18.22; C109 0.57 14.76 19.20; C110 -0.05 13.69 20.07; S111 -0.05 12.04 19.29; H112 0.07 14.84 18.23; H113 0.52 15.75 19.68; H114 1.63 14.54 19.02; H115 0.48 13.62 21.02; H116 -1.09 13.96 20.31; H117 1.39 10.28 18.44", "saddle 1": "La74 2.06 7.99 15.93; La78 -0.01 11.04 15.65; La80 -2.07 8.00 15.91; La81 3.85 11.60 15.78; O93 1.19 9.62 17.66; H96 -0.01 9.53 17.79; O101 -1.21 9.62 17.64; H104 -1.47 10.27 18.31; C109 0.45 14.80 19.13; C110 -0.26 13.75 19.97; S111 -0.08 12.07 19.29; H112 0.06 14.83 18.11; H113 0.33 15.81 19.55; H114 1.53 14.59 19.08; H115 0.14 13.76 20.98; H116 -1.32 13.99 20.04; H117 1.45 10.25 18.34", "saddle 2": "La74 2.11 8.01 15.91; La78 0.03 11.03 15.73; La80 -2.08 8.02 15.83; La81 3.73 11.64 15.87; O93 1.66 9.92 17.35; H96 -0.36 8.97 17.91; O101 -1.18 9.50 17.80; H104 -1.08 10.27 18.43; C109 0.08 14.68 19.22; C110 -0.66 13.50 19.84; S111 0.00 11.89 19.28; H112 -0.03 14.69 18.13; H113 -0.29 15.63 19.60; H114 1.15 14.61 19.44; H115 -0.58 13.54 20.93; H116 -1.73 13.57 19.60; H117 1.58 10.36 18.20", "the path's end": "La74 2.15 7.99 15.89; La78 0.05 10.99 15.82; La80 -2.14 8.06 15.73; La81 3.72 11.65 15.88; O93 1.85 9.99 17.29; H96 -0.41 8.49 17.84; O101 -1.08 9.24 17.77; H104 -0.94 9.91 18.48; C109 -0.01 14.49 19.27; C110 -0.69 13.26 19.85; S111 0.04 11.70 19.22; H112 -0.11 14.53 18.18; H113 -0.45 15.42 19.68; H114 1.05 14.49 19.50; H115 -0.60 13.26 20.94; H116 -1.76 13.28 19.63; H117 1.66 10.30 18.18"}, "notes_on_the_results": {"doubts": ["The old group bridged, but at the path's end S111 has no bond to La80. The new group takes that place only once the old one has gone, as the reaction energy includes.", "At the path's start S111–H117 parted already. No saddle was located for that, and one may lie higher.", "Another proposed path, which might be lower, came to nothing in DFT. What stays took another site.", "One of the potential's lowest adsorbed complexes reacted as DFT relaxed it, by this step or another, so there may be a way with no barrier, or a deeper well before the saddle.", "The barrier counts from intermediate 1, in which a bond has already changed, and which lies 0.27 eV below the whole adsorbed gas."]}, "run_times": ["search for the step's paths with the learned potential PET-MAD and D3(BJ) (117 atoms): 3,199 s on 16 vCPUs (Intel Xeon).", "first guesses at the step's saddles with the learned potential PET-MAD and D3(BJ) (117 atoms): 297 s on 16 vCPUs (AMD EPYC).", "searches for saddles and their ends with a learned potential, and not DFT, 3 runs (117 atoms): 28 to 393 s each on one shared H100.", "turning groups about their bonds, with no energies: 2 s on 4 vCPUs (AMD EPYC).", "relaxations with a learned potential, and not DFT, 2 runs (114 to 117 atoms): 25 to 32 s each on one shared H100.", "checks of the proposed structures with the learned potential PET-MAD and D3(BJ), 2 runs (117 atoms): 38 to 483 s each on 8 vCPUs (AMD EPYC, Intel Xeon).", "r²SCAN+rVV10 relaxation in our DFT code, with the learned potential PET-MAD choosing the steps, 12 runs (108 to 117 atoms): 58 to 364 s each on 16 vCPUs (AMD EPYC, AMD EPYC 9755, Intel Xeon).", "r²SCAN+rVV10 single point in our DFT code, with a search for lower electronic states, 17 runs (108 to 117 atoms): 65 to 738 s each on 16 vCPUs (AMD EPYC, AMD EPYC 9755, Intel Xeon).", "r²SCAN+rVV10 relaxation of a molecule in our DFT code, with the learned potential PET-MAD choosing the steps, 2 runs (3 to 9 atoms): 17 to 18 s each on 8 vCPUs (AMD EPYC).", "r²SCAN+rVV10 single point of a molecule in our DFT code, with a search for lower electronic states, 2 runs (3 to 9 atoms): 19 to 26 s each on 8 vCPUs (AMD EPYC, Intel Xeon).", "r²SCAN+rVV10 search for saddles and their ends in our DFT code, with the learned potential PET-MAD choosing the steps (117 atoms): 2,720 s on 16 vCPUs (AMD EPYC).", "search for the lowest product with the learned potential PET-MAD and D3(BJ) (117 atoms): 282 s on 16 vCPUs (AMD EPYC).", "rev-vdW-DF2 single point of a molecule in our DFT code, with a search for lower electronic states, 2 runs (3 to 9 atoms): 19 to 31 s each on 8 vCPUs (AMD EPYC, Intel Xeon).", "RPBE single point of a molecule in our DFT code, with a search for lower electronic states, 2 runs (3 to 9 atoms): 13 to 19 s each on 8 vCPUs (Intel Xeon).", "HSE06-D3(BJ) single point of a molecule in our DFT code, with a search for lower electronic states, 2 runs (3 to 9 atoms): 27 to 47 s each on 8 vCPUs (Intel Xeon).", "ωB97M-V single point of a molecule in our DFT code, with a search for lower electronic states, 2 runs (3 to 9 atoms): 75 to 139 s each on 8 vCPUs (AMD EPYC, Intel Xeon).", "rev-vdW-DF2 single point in our DFT code, with a search for lower electronic states, 2 runs (108 to 117 atoms): 65 to 139 s each on 16 vCPUs (AMD EPYC, AMD EPYC 9755).", "RPBE single point in our DFT code, with a search for lower electronic states, 2 runs (108 to 117 atoms): 53 to 121 s each on 16 vCPUs (AMD EPYC, AMD EPYC 9755).", "HSE06-D3(BJ) single point in our DFT code, with a search for lower electronic states (108 atoms): 20 s on one H200.", "ωB97M-V single point in our DFT code, with a search for lower electronic states (108 atoms): 35 s on one H200.", "rev-vdW-DF2 single points on 6 structures in our DFT code, with a search for lower electronic states (117 atoms): 590 s on 16 vCPUs (AMD EPYC).", "RPBE single points on 6 structures in our DFT code, with a search for lower electronic states (117 atoms): 271 s on 16 vCPUs (AMD EPYC).", "HSE06-D3(BJ) single points on 6 structures in our DFT code, with a search for lower electronic states (117 atoms): 3,420 s on 16 vCPUs (Intel Xeon).", "ωB97M-V single points on 6 structures in our DFT code, with a search for lower electronic states (117 atoms): 16,974 s on 16 vCPUs (Intel Xeon).", "r²SCAN+rVV10 force constants by finite differences in our DFT code, 8 runs (108 to 117 atoms): 340 to 4,355 s each on 16 vCPUs (AMD EPYC, AMD EPYC 9755, Intel Xeon).", "r²SCAN+rVV10 force constants by finite differences in our DFT code, 2 runs (3 to 9 atoms): 146 to 168 s each on 8 vCPUs (AMD EPYC, Intel Xeon).", "HSE06-D3(BJ) single point in our DFT code, with a search for lower electronic states (117 atoms): 639 s on 16 vCPUs (AMD EPYC 9755).", "ωB97M-V single point in our DFT code, with a search for lower electronic states (117 atoms): 1,692 s on 16 vCPUs (AMD EPYC 9755).", "search for paths from the adsorbed complex with the learned potential PET-MAD and D3(BJ) (117 atoms): 4,583 s on 8 vCPUs (AMD EPYC 9755)."]}